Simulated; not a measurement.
{"formula": "TiCoSi", "space_group": "P-62m", "property": "Bader charges", "method": {"name": "r²SCAN, with Bader's analysis of the density", "program": "our DFT code", "known_error": "In our tests on over 100 crystals, our DFT code's and VASP's mean charges of an element differed by 0.01 e in the median, and by about 0.3 e at most, in perchlorates, where our DFT code's match a calculation with all the electrons."}, "notes": ["A Bader charge is not an oxidation state: in a salt it's usually smaller, and in an alloy it also counts how the atoms share the space.", "Our own script averages the atoms' charges, and gives any maximum of the density on a bond between two like atoms of a non-metal or metalloid to those atoms.", "Electrons between the atoms, as in an electride, count as an atom's unless the density has a maximum there.", "The remaining notes are on the crystal's structure and ground state.", "A crystal with this formula and space group has been made, but this one began from another, predicted structure, and needn't have the same arrangement of atoms.", "r²SCAN puts the magnetic metals Cr, Fe and Co too low in energy beside many of their compounds, so one that has been made can seem unstable, most of all where that element is among its competing phases.", "r²SCAN can give a metal moments that are too large, or that the real one lacks, and can choose the wrong order."], "caution": "The crystal's structure or ground state is in some doubt; see the notes after the results.", "values": {"mean_charges_e": {"Ti": 1.42, "Co": -1.09, "Si": -0.32}, "mean_basin_volumes_Å3": {"Ti": 9.5, "Co": 14.4, "Si": 14.6}}, "structure": {"cell": {"a": 6.478, "c": 3.174}, "sites": [["Ti", "3f", 0.3894, 0, 0], ["Co", "1a", 0, 0, 0], ["Co", "2d", "1/3", "2/3", 0.5], ["Si", "3g", 0.7342, 0, 0.5]], "relaxed_in": "r²SCAN", "starting_structure": "a calculated one from the Open Quantum Materials Database"}, "ground_state": {"method": "r²SCAN", "program": "our DFT code", "energy_above_hull_meV_per_atom": 115, "magnetic_order": "antiferromagnetic"}, "notes_on_the_results": {"notes": ["The remaining notes are on the crystal's structure and ground state.", "The crystal lies 115 meV per atom above another structure of this formula, one from the Materials Project in space group Pnma."]}, "run_times": {"this_property": ["Our DFT code, r²SCAN single point with Bader charges (9 atoms, 1,024 k-points, spin-polarised): 47 s on 16 vCPUs (AMD EPYC)."]}}